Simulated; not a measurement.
{"formula": "Sr2GeF8", "space_group": "C2/m", "property": "electric field gradients and quadrupole couplings", "method": {"name": "r²SCAN", "program": "dft", "known_error": "In our tests on 74 crystals, 83 quadrupole couplings of various elements lay typically 10% from the measured ones, and within 25% four times in five, though small ones can be far off."}, "notes": ["The gradients are for atoms at rest. Vzz is the tensor's principal value of largest size. A coupling is the size of eQVzz/h, for the isotope's tabulated quadrupole moment Q (Stone, IAEA, INDC(NDS)-0833, 2021). A site's number counts its element's sites in the structure's order.", "The remaining notes are on the crystal's structure and ground state.", "The gap of a halide in r²SCAN is typically 25 to 35% too narrow, by our tests."], "values": {"sites": {"Sr": {"Vzz_1e21_V_per_m2": 7.99, "asymmetry": 0.27, "isotope": "87Sr", "quadrupole_coupling_size_MHz": 58.9, "highest_NQR_line_MHz": 9.76}, "Ge": {"Vzz_1e21_V_per_m2": -6.12, "asymmetry": 0.22, "Vzz_axis": "towards a neighbouring F", "isotope": "73Ge", "quadrupole_coupling_size_MHz": 29.0, "highest_NQR_line_MHz": 4.81}, "F1": {"Vzz_1e21_V_per_m2": 15.7, "asymmetry": 0.09}, "F2": {"Vzz_1e21_V_per_m2": 1.25, "asymmetry": 0.04}, "F3": {"Vzz_1e21_V_per_m2": 13.5, "asymmetry": 0.25}}}, "structure": {"cell": {"a": 9.854, "b": 7.479, "c": 4.677, "beta": 109.62}, "sites": [["Sr", "4i", 0.336, 0, 0.644], ["Ge", "2a", 0, 0, 0], ["F", "4i", 0.111, 0, 0.7727], ["F", "4i", 0.4069, 0, 0.1931], ["F", "8j", 0.1172, 0.1695, 0.242]], "relaxed_in": "r²SCAN", "starting_structure": "a calculated one from the Alexandria database"}, "ground_state": {"method": "r²SCAN", "program": "dft", "energy_above_hull_meV_per_atom": 22, "magnetic_order": "none"}, "notes_on_the_results": {"notes": ["By Löwdin's projections, Ge's p orbital along the axis of Vzz holds 0.46 electrons, and the two across it 0.45 each on average. These counts move charge from anions to cations, so they compare only between sites with like neighbours, and to about 0.03 electron. In our tests an imbalance of under 0.2 electron followed the gradient poorly."]}, "run_times": {"this_property": ["r²SCAN single point with electric field gradients (11 atoms, 256 k-points): 11 s on 4 vCPUs (AMD EPYC).", "r²SCAN single point (11 atoms, 256 k-points): 18 s on 4 vCPUs (AMD EPYC).", "Together these used 1.9 vCPU-minutes."]}}